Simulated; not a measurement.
{"formula": "ZrTi", "space_group": "Pmma", "property": "plasma frequency and Fermi velocity", "method": {"name": "r²SCAN", "program": "The DFT code and BoltzTraP2 26.3.1", "known_error": "In our tests on 28 metals, its plasma frequencies missed the measured ones by 13% in the median and were mostly too high, most of all in the magnets Fe and FeSn, at 1.7 and 2.6 times the measured."}, "notes": ["BoltzTraP2 interpolated the bands from 400 irreducible k-points. The sums over the Fermi surface are at 300 K, without spin–orbit coupling. The plasma frequency is Drude's, unscreened. All electrons are taken to have one mean free path λ, which isn't calculated. Correlations that make electrons heavier are left out."], "caution": "The crystal's structure or ground state is in some doubt; see the notes after the results.", "structure": {"cell": {"a": 4.873, "b": 3.13, "c": 5.343}, "sites": [["Zr", "2e", 0.25, 0, 0.1825], ["Ti", "2f", 0.25, 0.5, 0.6617]], "relaxed_in": "r²SCAN", "starting_structure": "a calculated one from the Open Quantum Materials Database"}, "values": {"plasma_frequency_eV": 3.79, "rms_fermi_velocity_1e5_m_per_s": 3.58, "resistivity_times_mean_free_path_1e-16_ohm_m2": 13.2, "lowest_plasma_frequency_eV": 3.73, "highest_plasma_frequency_eV": 3.9, "resistivity_times_mean_free_path_along_best_axis_1e-16_ohm_m2": 12.6, "resistivity_times_mean_free_path_along_worst_axis_1e-16_ohm_m2": 13.8}, "ground_state": {"method": "r²SCAN", "program": "dft", "energy_above_hull_meV_per_atom": 51, "magnetic_order": "none"}, "notes_on_the_results": {"notes": ["The plasma frequency is 3.90 eV along b, 3.75 along c and 3.73 along a, with a root mean square of 3.79. On their own k-mesh, these sums have 0.87 states per eV and atom at the Fermi level.", "The resistivity times λ is 12.6 × 10⁻¹⁶ Ω m² along a, 13.4 along b and 13.8 along c, with a harmonic mean of 13.2.", "The remaining notes are on the crystal's structure and ground state.", "Another structure of this formula, one from OQMD in space group Amm2, lies 6 meV per atom below the crystal."]}, "run_times": {"this_property": ["r²SCAN single point with band energies, 3 runs (4 atoms, 540 k-points): from 15 s (bands at 164 k-points) to 18 s (bands at 320 k-points) on 4 vCPUs (Intel Xeon), summing to 50 s.", "BoltzTraP2, band interpolation and Boltzmann transport, 2 runs (4 atoms, 6 bands): 4 s (164 irreducible k-points) and 5 s (400 irreducible k-points) on 4 vCPUs (AMD EPYC).", "Together these used 3.9 vCPU-minutes."]}}